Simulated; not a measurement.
{"formula": "Ni2RhTe3", "space_group": "P2_1/m", "property": "one free layer's structure and bands, and the energy to peel it off the crystal", "method": {"name": "r²SCAN+rVV10", "program": "dft", "known_error": "Layers with moments or a Hubbard U are all but untested against measurement, and in our tests of r²SCAN+rVV10 on others its exfoliation energies lay within the wide scatter of measurements for three crystals and 35% under the one measurement for a fourth, and of gapless layers only graphene has been compared, whose work function it put 0.3 eV too low."}, "notes": ["The layer's values leave out spin–orbit coupling.", "The free layer keeps the order of spins that it has within the crystal, and no other was tried.", "r²SCAN can give a metal moments that the real one lacks, so the layer's may be false, and so may the bands that it has with them.", "The shortest contact between the crystal's layers is Te–Te.", "The layer was relaxed with about 14 Å of vacuum between its images, keeping its symmetry, and wasn't tested for distortions or unstable vibrations. Its cell is converged to about 0.3% by its stress, with any steps made between relaxations in fixed cells.", "The space group and the ground state are the bulk crystal's, as are the sizes of the errors in the later notes, though their warnings about the method hold for the layer too.", "The remaining notes are on the crystal's structure and ground state.", "r²SCAN+rVV10 can give a metal moments that are too large, or that the real one lacks, and can choose the wrong order."], "values": {"exfoliation_energy_meV_per_Å2": 27.6, "exfoliation_energy_meV_per_atom": 89, "layer_band_gap_eV": 0.0, "layer_states_at_fermi_level_per_eV_per_atom": 0.58, "layer_work_function_eV": 4.55, "layer_magnetic_order": "antiferromagnetic", "layer_thickness_between_outermost_nuclei_Å": 3.7, "layer_strain_when_freed_percent": {"least": -2.0, "greatest": 0.0}, "layer_spacing_in_the_crystal_Å": 6.58, "shortest_contact_between_layers_Å": 3.76}, "structure": {"free_layer": {"layer_group_in_its_standard_setting": "p2_1/m11", "cell": {"a": 3.573, "b": 21.198, "gamma": 90.0}, "columns": ["element", "x", "y", "height_Å", "moment_within_its_sphere_μB"], "atoms": [["Ni", 0.75, 0.4811, -0.763, -0.12], ["Ni", 0.75, 0.9811, -0.763, 0.12], ["Ni", 0.75, 0.2941, -0.009, -0.51], ["Ni", 0.75, 0.7941, -0.009, 0.51], ["Ni", 0.25, 0.2059, 0.009, -0.51], ["Ni", 0.25, 0.7059, 0.009, 0.51], ["Ni", 0.25, 0.0189, 0.763, -0.12], ["Ni", 0.25, 0.5189, 0.763, 0.12], ["Rh", 0.75, 0.1059, -0.231, -0.16], ["Rh", 0.75, 0.6059, -0.231, 0.16], ["Rh", 0.25, 0.3941, 0.231, -0.16], ["Rh", 0.25, 0.8941, 0.231, 0.16], ["Te", 0.25, 0.0463, -1.85, 0.0], ["Te", 0.25, 0.5463, -1.85, 0.0], ["Te", 0.75, 0.3769, -1.757, -0.01], ["Te", 0.75, 0.8769, -1.757, 0.01], ["Te", 0.75, 0.2079, -1.745, -0.03], ["Te", 0.75, 0.7078, -1.745, 0.03], ["Te", 0.25, 0.2922, 1.745, -0.03], ["Te", 0.25, 0.7922, 1.745, 0.03], ["Te", 0.25, 0.1231, 1.757, -0.01], ["Te", 0.25, 0.6231, 1.757, 0.01], ["Te", 0.75, 0.4537, 1.85, 0.0], ["Te", 0.75, 0.9537, 1.85, 0.0]], "relaxed_in": "r²SCAN+rVV10"}, "bulk_crystal": {"cell": {"a": 7.306, "b": 3.646, "c": 9.925, "beta": 105.8}, "sites": [["Ni", "2e", 0.0446, 0.25, 0.4258], ["Ni", "2e", 0.5912, 0.25, 0.0878], ["Rh", "2e", 0.2282, 0.25, 0.7048], ["Te", "2e", 0.5927, 0.25, 0.8353], ["Te", "2e", 0.7188, 0.25, 0.4859], ["Te", "2e", 0.9446, 0.25, 0.1709]], "relaxed_in": "r²SCAN+rVV10", "starting_structure": "a calculated one from the Alexandria database"}}, "ground_state": {"method": "r²SCAN+rVV10", "program": "dft", "energy_above_hull_meV_per_atom": 75, "magnetic_order": "antiferromagnetic"}, "notes_on_the_results": {"notes": ["The cell given is the layer's magnetic one, with 2 times the area of its chemical cell."]}, "run_times": {"this_property": ["r²SCAN+rVV10 single point, 10 runs (24 atoms, spin-polarised): from 93 s (48 k-points, cell with vacuum) to 7.0 min (450 k-points) on 16 vCPUs (Intel Xeon), summing to 36 min.", "r²SCAN+rVV10 relaxation in a fixed cell, 4 runs (24 atoms, 45 k-points, spin-polarised, cell with vacuum): from 40 s (4 steps) to 2.3 min (5 steps) on 16 vCPUs, summing to 6.0 min.", "r²SCAN+rVV10 single point with band energies (24 atoms, 48 k-points, bands at 69 k-points, spin-polarised, cell with vacuum): 7.7 min on 16 vCPUs (Intel Xeon).", "Together these used 13 vCPU-hours."]}}